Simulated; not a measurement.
{"formula": "Ti2AuIn", "space_group": "P4/mmm", "property": "Bader charges", "method": {"name": "r²SCAN, with Bader's analysis of the density", "program": "our DFT code", "known_error": "In our tests on over 100 crystals, our DFT code's and VASP's mean charges of an element differed by 0.01 e in the median, and by about 0.3 e at most, in perchlorates, where our DFT code's match a calculation with all the electrons."}, "notes": ["A Bader charge is not an oxidation state: in a salt it's usually smaller, and in an alloy it also counts how the atoms share the space.", "Our own script averages the atoms' charges, and gives any maximum of the density on a bond between two like atoms of a non-metal or metalloid to those atoms.", "Electrons between the atoms, as in an electride, count as an atom's unless the density has a maximum there.", "The values leave out spin–orbit coupling.", "The remaining notes are on the crystal's structure and ground state.", "r²SCAN can give a metal moments that are too large, or that the real one lacks, and can choose the wrong order."], "caution": "The crystal's structure or ground state is in some doubt; see the notes after the results.", "values": {"mean_charges_e": {"Ti": 1.11, "Au": -1.76, "In": -0.45}, "mean_basin_volumes_Å3": {"Ti": 12.4, "Au": 25.8, "In": 21.1}}, "structure": {"cell": {"a": 4.09, "c": 4.278}, "sites": [["Ti", "2e", 0, 0.5, 0.5], ["Au", "1a", 0, 0, 0], ["In", "1c", 0.5, 0.5, 0]], "relaxed_in": "r²SCAN", "starting_structure": "a calculated one from the Alexandria database"}, "ground_state": {"method": "r²SCAN", "program": "our DFT code", "energy_above_hull_meV_per_atom": 0, "magnetic_order": "ferromagnetic", "kind_of_order_is_decided_in_this_method": false}, "notes_on_the_results": {"notes": ["The remaining notes are on the crystal's structure and ground state.", "The magnetic order is undecided, since the lowest states are too close to rank with confidence."]}, "run_times": {"this_property": ["Our DFT code, r²SCAN single point with Bader charges (4 atoms, 2,880 k-points, spin-polarised): 74 s on 4 vCPUs (AMD EPYC)."]}}